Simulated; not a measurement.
{"formula": "Mo2Sb2O11", "space_group": "R-3m", "property": "infrared spectrum", "method": {"name": "r²SCAN+rVV10, from the harmonic vibrations at Γ and the Born charges, with the response to a field in r²SCAN", "program": "dft", "known_error": "In our tests of r²SCAN on 200 measured infrared and Raman lines of 41 crystals, half of the frequencies were within 1.6% and nine in ten within 7%, soft ones worst, but no intensity was compared with a measurement."}, "notes": ["By symmetry, the optical modes are 5A1g + 6Eg, seen in Raman spectra alone; 6A2u + 8Eu, seen in infrared spectra alone; and 2A1u + A2g, seen in neither.", "Only a few kinds of bond are examined in naming a mode's motion, so it may also stretch others.", "The lines are at their harmonic, transverse frequencies, and a negative one is imaginary. Stability away from Γ wasn't calculated. Intensities are areas, averaged over directions and for a mole of the formula as it's written. A relative one has the largest as 100, and is null where symmetry forbids the line. Brackets give the direction of the field that is absorbed. Only the main shares of the kinetic energy are given.", "The values leave out spin–orbit coupling.", "The remaining notes are on the crystal's structure and ground state.", "The gap in r²SCAN+rVV10 is typically 20 to 30% too narrow, by our tests."], "structure": {"cell": {"a": 5.604, "c": 24.797}, "sites": [["Mo", "6c", 0, 0, 0.3858], ["Sb", "6c", 0, 0, 0.1273], ["O", "6c", 0, 0, 0.3174], ["O", "9d", 0.5, 0, 0.5], ["O", "18h", 0.1592, 0.8408, 0.0756]], "relaxed_in": "r²SCAN+rVV10", "starting_structure": "a calculated one from the Open Quantum Materials Database"}, "values": {"infrared_active_lines": 14, "strongest_line_cm-1": null, "as_calculated_for_the_unstable_structure": {"strongest_line_cm-1": 873, "its_intensity_km_per_mol": 6216, "total_intensity_km_per_mol": 14692, "highest_polar_longitudinal_frequency_cm-1": 1031, "lines": [{"frequency_cm-1": -138, "symmetry": "A1u", "relative_intensity": null, "raman_active": false, "kinetic_energy": "O 100%"}, {"frequency_cm-1": -114, "symmetry": "Eu (⊥ c)", "relative_intensity": 1, "raman_active": false, "kinetic_energy": "O 93%"}, {"frequency_cm-1": 83, "symmetry": "Eg", "relative_intensity": null, "raman_active": true, "kinetic_energy": "O 53%, Mo 45%"}, {"frequency_cm-1": 147, "symmetry": "A2g", "relative_intensity": null, "raman_active": false, "kinetic_energy": "O 100%"}, {"frequency_cm-1": 154, "symmetry": "A1g", "relative_intensity": null, "raman_active": true, "kinetic_energy": "Mo 65%, O 25%"}, {"frequency_cm-1": 161, "symmetry": "Eu (⊥ c)", "relative_intensity": 1, "raman_active": false, "kinetic_energy": "O 97%"}, {"frequency_cm-1": 176, "symmetry": "A1u", "relative_intensity": null, "raman_active": false, "kinetic_energy": "O 100%"}, {"frequency_cm-1": 184, "symmetry": "Eg", "relative_intensity": null, "raman_active": true, "kinetic_energy": "O 86%"}, {"frequency_cm-1": 198, "symmetry": "Eu (⊥ c)", "relative_intensity": 16, "raman_active": false, "kinetic_energy": "O 46%, Sb 42%"}, {"frequency_cm-1": 211, "symmetry": "A2u (∥ c)", "relative_intensity": 0, "raman_active": false, "kinetic_energy": "Mo 49%, Sb 29%, O 22%"}, {"frequency_cm-1": 238, "symmetry": "Eu (⊥ c)", "relative_intensity": 15, "raman_active": false, "kinetic_energy": "O 93%"}, {"frequency_cm-1": 273, "symmetry": "A1g", "relative_intensity": null, "raman_active": true, "kinetic_energy": "Sb 54%, O 30%, Mo 16%"}, {"frequency_cm-1": 286, "symmetry": "A2u (∥ c)", "relative_intensity": 10, "raman_active": false, "kinetic_energy": "O 79%, Sb 21%"}, {"frequency_cm-1": 296, "symmetry": "Eg", "relative_intensity": null, "raman_active": true, "kinetic_energy": "Sb 67%, O 33%"}, {"frequency_cm-1": 334, "symmetry": "Eu (⊥ c)", "relative_intensity": 2, "raman_active": false, "kinetic_energy": "O 75%, Mo 24%"}, {"frequency_cm-1": 336, "symmetry": "Eg", "relative_intensity": null, "raman_active": true, "kinetic_energy": "O 81%, Sb 17%"}, {"frequency_cm-1": 360, "symmetry": "A2u (∥ c)", "relative_intensity": 3, "raman_active": false, "kinetic_energy": "O 92%"}, {"frequency_cm-1": 363, "symmetry": "Eu (⊥ c)", "relative_intensity": 0, "raman_active": false, "kinetic_energy": "O 90%"}, {"frequency_cm-1": 378, "symmetry": "Eg", "relative_intensity": null, "raman_active": true, "kinetic_energy": "O 64%, Mo 25%"}, {"frequency_cm-1": 398, "symmetry": "A1g", "relative_intensity": null, "raman_active": true, "kinetic_energy": "O 65%, Sb 35%"}, {"frequency_cm-1": 770, "symmetry": "Eu (⊥ c)", "relative_intensity": 44, "raman_active": false, "kinetic_energy": "O 84%", "motion": "stretches Mo–O"}, {"frequency_cm-1": 811, "symmetry": "Eg", "relative_intensity": null, "raman_active": true, "kinetic_energy": "O 83%, Mo 17%", "motion": "stretches Mo–O"}, {"frequency_cm-1": 873, "symmetry": "Eu (⊥ c)", "relative_intensity": 100, "raman_active": false, "kinetic_energy": "O 93%"}, {"frequency_cm-1": 922, "symmetry": "A2u (∥ c)", "relative_intensity": 43, "raman_active": false, "kinetic_energy": "O 89%", "motion": "stretches Mo–O"}, {"frequency_cm-1": 981, "symmetry": "A1g", "relative_intensity": null, "raman_active": true, "kinetic_energy": "O 81%, Mo 19%", "motion": "stretches Mo–O"}, {"frequency_cm-1": 1016, "symmetry": "A1g", "relative_intensity": null, "raman_active": true, "kinetic_energy": "O 99%", "motion": "stretches Mo–O"}, {"frequency_cm-1": 1017, "symmetry": "A2u (∥ c)", "relative_intensity": 0, "raman_active": false, "kinetic_energy": "O 94%", "motion": "stretches Mo–O"}, {"frequency_cm-1": 1030, "symmetry": "A2u (∥ c)", "relative_intensity": 0, "raman_active": false, "kinetic_energy": "O 95%"}]}}, "ground_state": {"method": "r²SCAN+rVV10", "program": "dft", "energy_above_hull_meV_per_atom": 69, "magnetic_order": "none"}, "notes_on_the_results": {"notes": ["No line or strength counts as a value, since the structure is unstable.", "The Born charges, as means over directions and each element's atoms, are 4.39 for Mo, 6.08 for Sb and −1.90 for O. A line's dipole needn't follow from the mean Born charges, since their principal values run from −4.57 to −0.58 for O.", "An imaginary frequency means that in r²SCAN+rVV10 the crystal would distort along that vibration. Moving the atoms along the vibration at 138i cm⁻¹ would lower the space group to R32."]}, "run_times": {"this_property": ["r²SCAN+rVV10 finite-difference Γ-point phonons with their ground state (15 atoms, 108 k-points): 2.5 min on 16 vCPUs (Intel Xeon).", "r²SCAN DFPT permittivity and Born charges with their ground state (15 atoms, 108 k-points, further k-points of its own for the field's response): 16 s on 16 vCPUs (AMD EPYC).", "Together these used 44 vCPU-minutes."]}}